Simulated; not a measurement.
{"formula": "Zr2Co3Ga4", "space_group": "Fmmm", "property": "orbital make-up of the electronic states", "method": {"name": "r²SCAN, with Löwdin's projections of the states", "program": "our DFT code", "known_error": "In our tests on 61 crystals, our DFT code and VASP agreed within 0.05 eV on a centre and 1 point on a share nine times in ten, but another choice of orbitals often changes a share by 10 to 60% of itself, and typically moves a centre by 0.1 eV, or by 0.3 for an early metal's d and 0.7 for a metal's p."}, "notes": ["Our DFT code projects the states on free atoms' orbitals, made orthogonal by Löwdin's method, and our own script averages over energy, so counts and shares are approximate.", "A shell's centre is the mean energy of the middle 80% of its filled states, over all its element's atoms, and its marks are the means around their 10% and 90% points. Its count includes its share of the bonds, so a formally empty shell has one too.", "Energies are from the Fermi level, and states are counted down to −12 eV, or −17 for Zr 4d, Ga 4s and Ga 4p. A shell may have gaps between its marks, so its centre is a mean and needn't be a level. Weight in a distant band can pull a mark far out, and the centre too.", "Densities of states are of both spins, and are converged to about 5%, except beside narrow peaks and in dips. Those at the Fermi level are averaged over about 0.1 eV, so beside a steep edge they take in its tail.", "The rest of the states lies in shells that aren't named, such as most elements' outer s, or in no orbital, as between the atoms. Most metals' empty p shells aren't projected on, so their neighbours' counts and shares take in part of that weight.", "The remaining notes are on the crystal's structure and ground state.", "r²SCAN puts the magnetic metals Cr, Fe and Co too low in energy beside many of their compounds, so one that has been made can seem unstable, most of all where that element is among its competing phases.", "r²SCAN can give a metal moments that are too large, or that the real one lacks, and can choose the wrong order."], "caution": "The crystal's structure or ground state is in some doubt; see the notes after the results.", "values": {"filled_shells": {"Zr 4d": {"electrons_per_atom": 3.1, "centre_eV": -2.24, "lower_mark_eV": -5.9, "upper_mark_eV": -0.4}, "Co 3d": {"electrons_per_atom": 7.8, "centre_eV": -1.94, "lower_mark_eV": -3.6, "upper_mark_eV": -0.5}, "Ga 4s": {"electrons_per_atom": 1.1, "centre_eV": -6.73, "lower_mark_eV": -9.8, "upper_mark_eV": -2.1}, "Ga 4p": {"electrons_per_atom": 2.3, "centre_eV": -3.5, "lower_mark_eV": -7.9, "upper_mark_eV": -0.7}}, "states_at_the_fermi_level_per_eV_per_atom": 0.59, "mean_states_per_eV_per_atom_in_ranges_from_the_fermi_level": {"−1.5 to 0 eV": 1.0, "−0.3 to 0 eV": 0.66, "0 to 0.3 eV": 0.56, "0 to 1.5 eV": 0.71}, "shares_at_the_fermi_level_percent": {"Co 3d": 49, "Zr 4d": 24, "Ga 4p": 20, "Ga 4s": 3, "the rest": 4}, "states_at_the_fermi_level_per_eV_per_atom_of_its_element": {"Zr 4d": 0.65, "Co 3d": 0.87, "Ga 4s": 0.041, "Ga 4p": 0.26}}, "structure": {"cell": {"a": 5.072, "b": 8.709, "c": 12.073}, "sites": [["Zr", "8i", 0, 0, 0.3776], ["Co", "4a", 0, 0, 0], ["Co", "8e", 0.25, 0.25, 0], ["Ga", "16m", 0, 0.1665, 0.1628]], "relaxed_in": "r²SCAN", "starting_structure": "a calculated one from the Alexandria database"}, "ground_state": {"method": "r²SCAN", "program": "our DFT code", "energy_above_hull_meV_per_atom": 112, "magnetic_order": "antiferromagnetic"}, "notes_on_the_results": {"notes": ["Within 1.5 eV of the Fermi level the density of states, per eV and atom and averaged over about 0.1 eV, is highest (1.53) at −0.70 eV. Within 1.5 eV of the Fermi level it is lowest (0.29) at the upper end of that range.", "The remaining notes are on the crystal's structure and ground state.", "In its magnetic order, a distortion shifts atoms by up to 0.01 Å, which is averaged out in the structure that is given."]}, "run_times": {"this_property": ["Our DFT code, r²SCAN single point with density of states (18 atoms, 256 k-points, 1,568-point k-mesh for the density of states, spin-polarised): 3.4 min on 16 vCPUs (AMD EPYC)."]}}